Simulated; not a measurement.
{"material": "amorphous SiO₂/largely crystalline HfO₂ with an oxide layer of 75% Th and 25% Ba", "family": "dipole layers between amorphous silica and largely crystalline hafnia", "design": {"dopant": "Th", "codopant": "Ba", "share": 25}, "added_cations_1e14_per_cm2": {"Ba": 1.81, "Th": 5.44}, "method": "Learned potentials made this structure. NEP89 quenched the two films, and PET-MAD relaxed them, and then, with every mass set to 25 u, melted the middle of the stack at 5000 K, held it at 3200 K for 4.5 ps, cooled it to 1400 K in 9 ps and then to 100 K, and relaxed it. r²SCAN at 500 eV (PAW, Γ point, dipole correction) then relaxed it for up to 12 steps, towards 0.12 eV/Å. Atoms tagged 0 stayed where the potentials put them, and those tagged 2 moved as one body. The undoped stacks' and crystalline oxides' values were calculated beforehand in the DFT code, with the same PAW files. A threshold shift is the vacuum step of a blank, which is the same stack with a layer of HfO₂, less this stack's.", "check_against_measurements": "This method missed its check: for six elements, differences between mean shifts were 0.32 V off, where 0.25 was allowed and predicting no change gives 0.44. That supports a large change's direction, and not its size. The other quantities are unchecked. No measured shift was compared for Ba. No measured shift was compared for Th.", "limits": "There is no silicon channel, gate metal or fixed charge, and the layer was put at the interface by hand. The potentials have no explicit long-range electrostatics. PET-MAD's energies favour large dipoles more than r²SCAN's do, so it probably exaggerates differences between layers. The slab's free faces can set its gap. The melt's height is fixed by an assumed volume for each oxide, which the added thickness mostly repeats.", "note": "This is one small glass. Its step scatters from glass to glass by 0.6 to 1.2 V, depending on the layer, so only the mean of many is a prediction. A state's shares are as the DFT code divides it among the atoms, and another division would give other shares.", "zero_of_the_shifts": "The blank only adds HfO₂ to HfO₂, which should shift nothing, yet its vacuum step lies 0.26 ± 0.05 V from that of the stack with no layer, for an unknown cause. So the zero of these shifts is unsure by about that much, and those from the blank were mostly more negative than the measured ones.", "threshold_shift_of_all_cells_V": {"mean": -0.793, "standard_error": 0.072, "cells": 128, "mean_from_the_stack_with_no_layer": -0.529}, "r2SCAN": {"vacuum_step_hafnia_less_silica_eV": -1.421, "slab_gap_eV": 4.131, "highest_filled_state_shares": {"O": 0.95, "Si": 0.0, "Hf": 0.03, "Th": 0.01, "Ba": 0.0}, "lowest_empty_state_shares": {"O": 0.39, "Si": 0.0, "Hf": 0.49, "Th": 0.11, "Ba": 0.0}, "threshold_shift_V": 0.647, "largest_force_left_eV_per_angstrom": 0.101, "dopants": {"Ba": {"effective_coordination_number": 6.46, "oxygen_bond_angstrom": 2.76, "share_of_its_oxygens_on_Si": 0.73, "share_of_its_oxygens_on_Hf": 0.47}, "Th": {"effective_coordination_number": 5.91, "oxygen_bond_angstrom": 2.345, "share_of_its_oxygens_on_Si": 0.41, "share_of_its_oxygens_on_Hf": 0.59}}, "Si_O_Si_bridges": 40, "oxygens_on_one_Si": 16, "O_O_bonds": 0}, "structure_from_the_learned_potentials": {"cell_angstrom": [10.5, 10.5, 30.0], "elements": "O O O O O O Si O O O O Si O Si O O O O O O Si Si O O O Si O O Si Si O O Si O O O Si Si O O O Si O Si O Si O O O O O Si Si Si O O Si Si O Si O Si O Si O O O Si O O O Si O O O Hf O O O Hf Hf Hf O O O Hf Hf O O O O O O O O O O O Hf O O Hf O Hf O Hf O O Hf Hf O O Hf O O Hf Hf Hf O O O O O Hf Hf Hf O O O O O O Hf O O O Hf Hf O O Hf Hf O O O Th O O O Th Th O O O O Th O Ba O O O O Th Ba O Th", "tags": "1000110101101101010001000110101111010011010010111001100011011011001000101211222212112122121222211111122121122121211221122221211112122112111222121111111111111111111111", "positions_angstrom": [[8.779, 5.69, 14.169], [0.661, 9.747, 8.302], [6.392, 0.08, 6.038], [7.056, 6.276, 7.927], [8.765, 3.722, 11.588], [6.792, 4.176, 9.847], [3.548, 4.322, 8.549], [0.18, 0.658, 13.159], [1.014, 5.761, 5.679], [1.386, 10.208, 10.905], [2.537, 8.134, 9.649], [2.032, 4.522, 5.978], [10.24, 7.625, 10.556], [6.206, 8.835, 9.904], [0.21, 8.219, 6.184], [8.415, 2.11, 9.579], [8.786, 9.761, 7.027], [3.52, 5.562, 9.65], [6.623, 9.384, 8.452], [3.448, 2.837, 9.196], [7.683, 5.137, 8.858], [3.674, 7.083, 10.277], [4.848, 4.446, 7.58], [6.923, 8.059, 6.102], [3.56, 4.6, 5.326], [10.189, 6.224, 9.677], [4.831, 5.851, 13.976], [0.083, 6.417, 8.091], [1.882, 9.632, 9.45], [8.781, 2.547, 8.052], [5.519, 10.056, 10.676], [3.384, 7.658, 14.759], [9.389, 0.88, 14.177], [8.042, 0.287, 13.566], [0.452, 0.403, 5.924], [0.58, 4.043, 12.831], [10.4, 6.648, 6.481], [6.131, 1.59, 6.605], [0.37, 4.864, 10.324], [4.022, 4.371, 17.376], [1.228, 3.154, 5.529], [10.405, 3.704, 11.428], [7.602, 1.926, 7.164], [0.953, 1.858, 6.49], [9.386, 10.099, 11.178], [5.069, 4.354, 5.973], [8.617, 5.951, 9.853], [5.159, 7.59, 9.843], [5.216, 10.095, 16.125], [2.431, 1.623, 7.1], [10.278, 2.245, 7.544], [0.156, 0.575, 11.5], [7.58, 2.986, 10.697], [3.51, 1.493, 8.292], [5.62, 2.829, 5.653], [5.017, 1.381, 7.758], [9.059, 8.49, 11.344], [4.97, 1.149, 15.685], [8.871, 6.285, 5.994], [4.285, 7.298, 13.396], [0.244, 2.126, 10.998], [7.275, 6.494, 6.336], [7.55, 8.382, 10.742], [9.011, 7.275, 14.37], [2.263, 4.556, 7.59], [8.531, 4.134, 7.92], [6.628, 2.237, 11.729], [10.399, 9.663, 6.857], [6.222, 5.468, 5.581], [3.064, 0.186, 9.101], [10.476, 7.38, 15.123], [7.186, 9.444, 6.916], [7.61, 6.596, 21.062], [4.094, 10.264, 24.661], [5.814, 9.304, 19.181], [9.234, 7.769, 20.56], [9.33, 2.618, 22.66], [7.59, 7.824, 24.616], [7.596, 10.267, 24.664], [5.841, 3.866, 24.244], [5.699, 2.545, 20.44], [7.593, 1.207, 23.139], [3.838, 7.077, 17.752], [7.598, 1.626, 21.012], [4.091, 2.572, 24.611], [3.933, 5.969, 15.922], [4.096, 6.452, 23.138], [9.343, 0.088, 22.85], [2.402, 9.835, 19.939], [4.09, 5.015, 24.669], [9.005, 8.044, 12.914], [2.336, 2.612, 22.658], [0.596, 5.011, 24.674], [9.338, 7.866, 22.658], [5.845, 0.089, 22.847], [4.05, 1.569, 20.968], [2.021, 2.21, 18.833], [4.253, 4.033, 20.623], [2.431, 3.147, 20.606], [0.531, 4.221, 17.422], [8.906, 4.178, 19.33], [5.846, 9.117, 24.236], [5.839, 2.615, 22.656], [4.481, 5.372, 19.041], [7.591, 5.016, 24.673], [7.526, 0.041, 19.434], [1.176, 2.42, 15.59], [0.586, 2.569, 24.614], [9.34, 3.866, 24.248], [7.524, 5.239, 18.117], [5.845, 5.336, 22.854], [6.203, 4.167, 19.154], [7.593, 6.455, 23.144], [6.343, 2.008, 15.783], [7.714, 9.163, 20.883], [2.347, 9.114, 24.236], [0.597, 6.449, 23.141], [6.073, 7.867, 20.572], [7.947, 9.783, 17.627], [2.352, 7.861, 22.652], [7.586, 2.573, 24.616], [4.1, 7.822, 24.609], [9.344, 5.339, 22.861], [0.283, 5.272, 19.045], [4.093, 1.203, 23.136], [9.464, 2.653, 20.556], [0.575, 1.4, 21.001], [0.435, 6.715, 20.894], [3.688, 1.7, 16.475], [0.601, 7.82, 24.608], [6.195, 6.725, 18.9], [2.344, 5.334, 22.851], [9.344, 9.118, 24.241], [4.274, 6.845, 20.774], [2.368, 5.112, 19.466], [0.594, 10.261, 24.667], [2.371, 3.167, 16.973], [0.973, 0.381, 19.177], [6.393, 1.528, 18.776], [2.341, 0.086, 22.848], [0.592, 1.201, 23.141], [2.342, 3.865, 24.244], [0.939, 7.058, 18.182], [5.846, 7.864, 22.652], [0.531, 3.948, 20.688], [9.966, 8.532, 17.059], [9.088, 2.448, 14.607], [10.118, 9.249, 19.522], [8.227, 4.069, 16.642], [0.142, 4.385, 14.955], [8.297, 1.884, 16.82], [9.34, 1.332, 18.948], [1.119, 10.015, 17.387], [2.346, 4.828, 15.539], [6.052, 5.992, 16.513], [6.054, 0.094, 12.693], [9.667, 0.18, 15.617], [6.776, 4.154, 13.987], [8.946, 6.721, 18.652], [4.557, 1.068, 14.098], [8.034, 7.94, 15.537], [3.546, 7.084, 11.915], [6.083, 8.312, 17.004], [2.141, 10.4, 14.999], [5.358, 8.496, 13.246], [2.33, 7.744, 19.809]]}, "structure_after_r2SCAN": {"cell_angstrom": [10.5, 10.5, 30.0], "elements": "O O O O O O Si O O O O Si O Si O O O O O O Si Si O O O Si O O Si Si O O Si O O O Si Si O O O Si O Si O Si O O O O O Si Si Si O O Si Si O Si O Si O Si O O O Si O O O Si O O O Hf O O O Hf Hf Hf O O O Hf Hf O O O O O O O O O O O Hf O O Hf O Hf O Hf O O Hf Hf O O Hf O O Hf Hf Hf O O O O O Hf Hf Hf O O O O O O Hf O O O Hf Hf O O Hf Hf O O O Th O O O Th Th O O O O Th O Ba O O O O Th Ba O Th", "tags": "1000110101101101010001000110101111010011010010111001100011011011001000101211222212112122121222211111122121122121211221122221211112122112111222121111111111111111111111", "positions_angstrom": [[9.044, 5.823, 13.908], [0.661, 9.747, 8.302], [6.392, 0.08, 6.038], [7.056, 6.276, 7.927], [8.873, 3.702, 11.508], [6.811, 4.175, 9.852], [3.548, 4.322, 8.549], [0.257, 0.736, 12.97], [1.014, 5.761, 5.679], [1.416, 10.15, 10.869], [2.569, 8.112, 9.553], [2.032, 4.522, 5.978], [10.244, 7.687, 10.454], [6.191, 8.834, 9.886], [0.21, 8.219, 6.184], [8.416, 2.078, 9.559], [8.786, 9.761, 7.027], [3.535, 5.556, 9.639], [6.623, 9.384, 8.452], [3.448, 2.837, 9.196], [7.683, 5.137, 8.858], [3.702, 7.089, 10.21], [4.848, 4.446, 7.58], [6.923, 8.059, 6.102], [3.56, 4.6, 5.326], [10.183, 6.247, 9.656], [4.97, 5.928, 13.792], [0.083, 6.417, 8.091], [1.905, 9.603, 9.405], [8.781, 2.547, 8.052], [5.468, 10.049, 10.626], [3.584, 7.788, 14.625], [9.52, 0.97, 14.028], [8.152, 0.357, 13.503], [0.452, 0.403, 5.924], [0.752, 3.98, 12.67], [10.4, 6.648, 6.481], [6.131, 1.59, 6.605], [0.413, 4.906, 10.248], [4.25, 4.49, 17.141], [1.228, 3.154, 5.529], [10.512, 3.692, 11.299], [7.602, 1.926, 7.164], [0.953, 1.858, 6.49], [9.399, 10.2, 10.98], [5.069, 4.354, 5.973], [8.617, 5.956, 9.857], [5.199, 7.555, 9.781], [5.619, 10.304, 15.81], [2.431, 1.623, 7.1], [10.278, 2.245, 7.544], [0.206, 0.616, 11.33], [7.64, 2.996, 10.668], [3.51, 1.493, 8.292], [5.62, 2.829, 5.653], [5.017, 1.381, 7.758], [9.096, 8.598, 11.217], [5.159, 1.326, 15.436], [8.871, 6.285, 5.994], [4.429, 7.385, 13.251], [0.344, 2.142, 10.773], [7.275, 6.494, 6.336], [7.561, 8.442, 10.714], [9.231, 7.397, 14.187], [2.263, 4.556, 7.59], [8.531, 4.134, 7.92], [6.7, 2.275, 11.717], [10.399, 9.663, 6.857], [6.222, 5.468, 5.581], [3.064, 0.186, 9.101], [10.706, 7.57, 14.89], [7.186, 9.444, 6.916], [7.924, 6.765, 20.783], [4.416, 10.464, 24.369], [6.085, 9.489, 18.946], [9.548, 7.932, 20.281], [9.653, 2.817, 22.368], [7.913, 8.023, 24.324], [7.918, 10.466, 24.372], [6.164, 4.064, 23.952], [6.01, 2.727, 20.147], [7.915, 1.406, 22.847], [4.126, 7.235, 17.531], [7.907, 1.795, 20.725], [4.414, 2.771, 24.319], [4.13, 6.064, 15.708], [4.419, 6.651, 22.846], [9.666, 0.287, 22.558], [2.718, 10.026, 19.704], [4.413, 5.214, 24.377], [9.134, 8.241, 12.792], [2.659, 2.81, 22.367], [0.919, 5.21, 24.382], [9.661, 8.065, 22.366], [6.168, 0.288, 22.555], [4.386, 1.747, 20.675], [2.308, 2.38, 18.582], [4.578, 4.209, 20.335], [2.733, 3.35, 20.323], [0.809, 4.352, 17.196], [9.182, 4.34, 19.07], [6.168, 9.316, 23.944], [6.162, 2.814, 22.364], [4.799, 5.531, 18.751], [7.914, 5.215, 24.381], [7.814, 0.176, 19.188], [1.389, 2.527, 15.36], [0.909, 2.768, 24.322], [9.663, 4.065, 23.956], [7.834, 5.416, 17.835], [6.167, 5.535, 22.562], [6.508, 4.319, 18.827], [7.916, 6.654, 22.852], [6.459, 2.298, 15.517], [8.025, 9.316, 20.624], [2.669, 9.313, 23.945], [0.92, 6.648, 22.849], [6.371, 8.032, 20.296], [8.219, 9.873, 17.412], [2.675, 8.06, 22.36], [7.908, 2.772, 24.325], [4.423, 8.021, 24.317], [9.667, 5.538, 22.57], [0.572, 5.439, 18.783], [4.415, 1.402, 22.844], [9.77, 2.811, 20.255], [0.885, 1.577, 20.721], [0.756, 6.892, 20.619], [3.882, 1.761, 16.297], [0.924, 8.019, 24.316], [6.526, 6.91, 18.629], [2.667, 5.532, 22.559], [9.666, 9.317, 23.95], [4.58, 7.009, 20.498], [2.671, 5.297, 19.223], [0.917, 10.46, 24.375], [2.611, 3.287, 16.713], [1.308, 0.546, 18.907], [6.727, 1.697, 18.47], [2.664, 0.284, 22.556], [0.915, 1.4, 22.849], [2.665, 4.064, 23.952], [1.254, 7.207, 17.894], [6.168, 8.063, 22.36], [0.829, 4.115, 20.405], [10.26, 8.705, 16.822], [9.253, 2.546, 14.417], [10.449, 9.414, 19.268], [8.541, 4.233, 16.37], [0.316, 4.449, 14.768], [8.404, 2.026, 16.617], [9.637, 1.487, 18.648], [1.456, 10.139, 17.139], [2.558, 4.929, 15.293], [6.272, 6.083, 16.306], [6.176, 0.147, 12.583], [9.887, 0.311, 15.463], [6.976, 4.309, 13.784], [9.28, 6.873, 18.391], [4.646, 1.209, 13.882], [8.256, 7.986, 15.386], [3.586, 7.17, 11.841], [6.322, 8.458, 16.742], [2.299, 10.593, 14.698], [5.558, 8.512, 13.084], [2.64, 7.92, 19.492]]}, "run_times": ["melt and quench of 2 cells with the learned potential PET-MAD, 64 runs (166 atoms): 2,287 to 4,981 s each on 4 vCPUs (AMD EPYC, Intel Xeon).", "r²SCAN relaxation, 128 runs (166 atoms): 161 to 1,592 s each on 16 vCPUs (AMD EPYC, Intel Xeon).", "HSE06 single point, 4 runs (166 atoms): 442 to 631 s each on 16 vCPUs (AMD EPYC)."]}